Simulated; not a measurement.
{"fragment": "Al(CH3CH(CH2)CH3)2", "formula": "AlC8H18", "abbreviations": {"CH3CH(CH2)CH3": "isobutyl, C4H9"}, "face": "η₂-CuAl(001)", "about": "Part of a network of reactions for the thermal atomic layer deposition of CuAl on itself. The slab was cut from the crystal at rev-vdW-DF2's lattice (a = 12.064, b = 4.085, c = 6.914 Å), and is 11.3 Å thick, with its lowest 70% of atoms held and Al and Cu outermost. That cell is monoclinic, with β = 124.9°. In rev-vdW-DF2 it had the lowest surface energy of 43 endings of 6 low-index faces that aren't polar, each in its smallest cell, at chemical potentials midway between those of the film's equilibria with its two neighbouring solids. In rev-vdW-DF2's tests of this slab with Cl, CO and an adatom, a finer k-mesh than the energies' moved an energy of adsorption by up to 0.02 eV (1.6%), a wider cell (where the site was the same) by 0.01 eV (1.1%), and more held layers by 0.05 eV (3.6%), where the percentages are of those energies' mean size. The film is taken to be this form of the crystal, though it may grow in another, or be amorphous.", "method": "Plane-wave PAW DFT. rev-vdW-DF2 made the structures and vibrations, from starts that learned potentials proposed, and r²SCAN+rVV10, optB88-vdW and RPBE are single points on those structures. optB88-vdW is close kin to rev-vdW-DF2, so their agreement shows little, and RPBE has no dispersion, so it binds large fragments too weakly. A star marks what is adsorbed. Each fragment is alone in its cell on a clean face, where a film that grows is crowded and rough. Energies are electronic, with no zero-point energy unless they say so. The slab is Al60Cu55, with its lowest 80 atoms held, in a cell of 1.23 nm² by 30 Å, with a dipole correction. Its k-mesh is 2×2 shifted for structures and 3×3 shifted for energies, which are extrapolated from a Gaussian smearing of 0.2 eV. Each energy had a search for lower electronic states. rev-vdW-DF2's also tested for a magnet, and the other methods have spin only where it found one. Free molecules and solids were relaxed in rev-vdW-DF2 too, in cells and meshes of their own, and each method has one cutoff for them and the slab. Atoms count as bonded within 1.22 times the sum of their covalent radii plus 0.1 Å, and hollows of different stacking aren't told apart. Wavenumbers are with the slab held still, so by the reduced mass the stretch of a bond to one of its atoms is too low, by up to about half where that atom is much the lighter.", "search": "The learned potential PET-MAD relaxed 112 starts, which were made by docking it at random sites. It then tried 96 changes to the lowest. Another learned potential relaxed 144 more starts. DFT relaxed 5 of the proposed structures.", "known_errors": ["Against 9 binding energies of H, O and small molecules on Ru, Rh and Ir, derived from measurements, the mean absolute error was 0.33 eV (29% of the mean size) in rev-vdW-DF2, 0.49 (43%) in r²SCAN+rVV10, 0.33 (29%) in optB88-vdW and 0.29 (25%) in RPBE. In rev-vdW-DF2, all of them were too strong. RPBE's error is mostly that of NH₃ and two alkanes, which it binds too weakly or not at all. In rev-vdW-DF2, 7 differences between them of over 0.2 eV (0.61 on average) were 25% off, and 100% had the right sign. So rev-vdW-DF2 missed our pass mark (0.2 eV and 25%, with differences under 50% off and 85% right in sign). Trends between faces are barely tested. No measured case had a halogen, a precursor or a large ligand, or was on Mo or a compound.", "In all 26 whole reactions that were checked against tabulated enthalpies (of metal halides, carbonyls and RuO₄), all four methods put the way from the gaseous precursor to the film too far uphill, by a mean 1.6 to 1.9 eV a molecule (47% to 57% of the mean size). Their spread doesn't show this error, and how it's shared among the steps is unknown.", "A random 75 early fragments were searched again, about three times as hard and from another seed. In rev-vdW-DF2 that found a state over 0.1 eV lower (3% of a mean formation energy) in 6 of them, by at most 0.8 eV. The larger ones among them had had about 50 to 65 starts on PET-MAD, where later ones have 112."], "formation_energy_eV": {"reaction": "Al(solid) + 8 CH4(g) → Al(CH3CH(CH2)CH3)2* + 7 H2(g)", "rev-vdW-DF2": 4.03, "r²SCAN+rVV10": 4.61, "optB88-vdW": 3.78, "RPBE": 6.48, "range": "2.70 eV, 57% of their mean size (0.83 eV without RPBE)", "signs": "agree"}, "in_rev-vdW-DF2": {"bonded": "Al to 3 Al and 2 Cu; C to 1 Al", "bonds_to_the_slab_Å": {"Al1–Al(s)": [2.6, 2.67, 3.01], "Al1–Cu(s)": [2.75, 2.8], "C15–Al(s)": [2.28]}, "own_bonds_Å": {"Al1–C2": 2.01, "C2–C5": 1.54, "C5–C7": 1.53, "C5–C11": 1.53, "Al1–C15": 2.15, "C15–C18": 1.54, "C18–C20": 1.53, "C18–C24": 1.53}, "bader_charge_e": "not given, as its basins were doubtful", "work_function_eV": {"clean": 4.09, "with_it": 3.88}, "d_band_centre_of_the_bonded_atoms_when_clean_eV": -3.68, "largest_move_of_a_slab_atom_Å": 0.31, "wavenumbers_cm-1": "41 44 48 67 69 80 90 106 127 164 193 199 215 238 239 262 277 303 342 372 379 404 419 520 527 609 622 803 804 891 892 921 933 936 938 989 996 1041 1065 1132 1140 1153 1163 1179 1189 1276 1284 1294 1306 1341 1344 1359 1360 1368 1388 1425 1427 1433 1434 1443 1445 1448 1450 2772 2795 2804 2886 2888 2912 2917 2918 2921 2937 2976 2978 2980 2980 2984 2986 2990 2999", "poses_and_their_eV_above_it_on_the_structures_mesh": [["Al to 3 Al and 2 Cu; C to 1 Al", 0.0], ["Al to 3 Al and 2 Cu; C to 1 Al", 0.02], ["Al to 3 Al and 2 Cu; C to 1 Al", 0.05]], "structure_Å": "Al1 0.00 0.00 1.56; C2 1.40 -0.18 2.99; H3 2.06 0.70 2.92; H4 0.86 -0.09 3.96; C5 2.24 -1.47 3.02; H6 2.55 -1.72 1.98; C7 1.42 -2.66 3.54; H8 0.51 -2.82 2.93; H9 1.11 -2.48 4.58; H10 2.00 -3.59 3.52; C11 3.53 -1.30 3.82; H12 4.15 -0.49 3.40; H13 4.13 -2.22 3.83; H14 3.30 -1.03 4.87; C15 -1.50 1.33 2.32; H16 -0.76 1.59 3.11; H17 -1.83 2.36 2.04; C18 -2.72 0.61 2.93; H19 -3.24 0.08 2.11; C20 -3.70 1.61 3.55; H21 -4.03 2.35 2.80; H22 -3.24 2.16 4.38; H23 -4.60 1.10 3.93; C24 -2.31 -0.45 3.95; H25 -3.19 -0.97 4.35; H26 -1.78 0.01 4.80; H27 -1.65 -1.21 3.51; Cu(s) 0.09 0.08 -1.20; Al(s) 2.37 -0.19 -0.29; Al(s) -1.30 1.81 0.10; Cu(s) 1.23 1.97 -0.01; Al(s) -1.08 -1.97 0.24"}, "run_times": ["a search for a fragment's poses with the learned potential PET-MAD (142 atoms): 1,771 s on 16 vCPUs (Intel Xeon).", "relaxations with a learned potential, and not DFT (142 atoms): 43 s on one shared H100.", "rev-vdW-DF2 relaxation of a slab, 6 runs (115 to 142 atoms): 109 to 880 s each on 16 vCPUs (AMD EPYC, Intel Xeon).", "rev-vdW-DF2 single point on a slab, with a search for lower electronic states, 3 runs (115 to 142 atoms): 36 to 655 s each on 16 vCPUs (AMD EPYC, Intel Xeon).", "r²SCAN+rVV10 single point on a slab, with a search for lower electronic states, 2 runs (115 to 142 atoms): 228 to 636 s each on 16 vCPUs (AMD EPYC, Intel Xeon).", "optB88-vdW single point on a slab, with a search for lower electronic states, 2 runs (115 to 142 atoms): 62 to 135 s each on 16 vCPUs (AMD EPYC, Intel Xeon).", "RPBE single point on a slab, with a search for lower electronic states, 2 runs (115 to 142 atoms): 77 to 85 s each on 16 vCPUs (AMD EPYC).", "rev-vdW-DF2 force constants of an adsorbate by finite differences in the DFT code, 5 runs (142 atoms): 823 to 1,871 s each on 16 vCPUs (AMD EPYC, Intel Xeon)."]}